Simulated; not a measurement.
{"material": "amorphous Ge₃₇Te₃₉Se₂₄", "family": "selector and phase-change alloys", "design": {"base": "Ge", "second": "Te", "second_percent": 39, "third": "Se", "third_percent": 24, "fourth": null, "fourth_percent": 0}, "nominal_atomic_percent": {"Ge": 37.0, "Se": 24.0, "Te": 39.0}, "method": "One cell of this glass, which learned potentials quenched from the melt and DFT then relaxed. One cell's values scatter about the glass's. The melts were cooled under a load, which was chosen to bring six trial glasses near their measured densities. So fast a quench leaves more disorder than a real glass has, and the composition may really crystallise or unmix. VASP then calculated the cells in r²SCAN+rVV10 at one k-point, without spin. A cell counts as relaxed if no force is over 0.15 eV/Å. A learned potential proposes how the ions follow a strain or a field, and directions in which it slides are pinned. That can leave one cell's modulus a fifth too high. The moduli are Voigt's averages, an upper bound. Neighbours are counted within 0.4 Å of the sum of their covalent radii but not across four-membered rings, and their means are over the atoms. The mean bond length averages each kind of bond's median. The formation energy is from the elements' crystals and molecules, whose runs had their own cutoff and k-meshes, with no correction. The electrons' responses are plain r²SCAN's. The spectrum is of independent electrons on a finer mesh, with the empty bands raised by HSE06's shift. Tauc's line is fitted where α is 100,000 to 400,000 per cm. The index is at 1550 nm, from that spectrum alone. The index leaves out the defects' absorption, below the Tauc gap or under 0.25 eV in r²SCAN. A nearly gapless cell's index can be a fifth from the others'.", "check_against_measurements": {"summary": "Against measurements on chalcogenide films and glasses, this method's mean error, and its root-mean-square error in a change, were: density 3% low and 4% (32 cases, and 1 with no value); Young's modulus 14% low and 20% (32 cases); index 7% high and 11% (18 cases); dielectric constant κ 4% high and 24% (8 cases, and 2 with no value); Tauc gap 22% low and 29% (27 cases). Over amorphous materials of all sorts, they were 1% high and 2% for 50 bond lengths, and 1% high and 13% for 53 coordination numbers. Between like materials the Tauc gap did no better than predicting no change. There were too few cases to judge dielectric constant κ. No formation energy or thermal conductivity was compared.", "properties": {"density": {"bar": "met", "least_change_taken_as_resolved": "10%"}, "Young's modulus": {"bar": "missed, with an error in a change of 20%, against a bar of 13% and 44% for predicting no change", "least_change_taken_as_resolved": "22%"}, "refractive index": {"bar": "missed, with an error in a change of 11%, against a bar of 3.5% and 22% for predicting no change", "least_change_taken_as_resolved": "13%"}, "mean bond length": {"bar": "missed, with an error in a change of 2.7% among films, against a bar of 2% and 22% for predicting no change", "least_change_taken_as_resolved": "4%"}, "mean coordination number": {"bar": "missed, with an error in a change of 13% (15% among films), against a bar of 10% and 69% for predicting no change", "least_change_taken_as_resolved": "17%"}}, "failed": {"Tauc gap, between like materials": "an error in a change of 29%, against a bar of 9% and 24% for predicting no change"}}, "atoms_in_the_cell": {"Ge": 37, "Se": 24, "Te": 39}, "density_g_per_cm3": 4.945, "youngs_modulus_gpa": 24.615, "mean_coordination": 2.76, "mean_bond_length_angstrom": 2.555, "formation_energy_ev_per_atom": -0.043, "bulk_modulus_gpa": 17.644, "shear_modulus_gpa": 9.71, "failures": [], "structure_from_the_learned_potential": {"cubic_cell_side_angstrom": 14.688, "positions_angstrom": {"Ge": [[2.188, 6.577, 8.47], [8.471, 3.556, 13.6], [14.1, 3.22, 9.795], [7.194, 2.085, 8.326], [10.178, 3.319, 4.508], [10.969, 6.511, 3.642], [1.119, 1.036, 0.595], [6.308, 6.668, 14.397], [9.144, 9.568, 8.426], [8.56, 6.231, 7.263], [13.058, 12.204, 11.523], [3.185, 2.785, 8.767], [0.346, 9.128, 3.474], [6.744, 1.662, 4.51], [6.4, 10.771, 13.917], [5.743, 7.989, 6.365], [10.194, 11.4, 13.85], [11.407, 12.712, 6.836], [1.33, 9.813, 11.005], [10.718, 1.269, 11.495], [11.971, 4.986, 1.921], [9.833, 14.432, 4.343], [3.225, 7.47, 13.847], [1.43, 12.278, 1.415], [1.432, 4.802, 1.246], [3.4, 9.267, 12.145], [4.189, 14.524, 2.918], [13.344, 8.356, 6.725], [5.881, 1.716, 11.395], [8.751, 7.623, 4.657], [13.891, 14.541, 9.279], [1.549, 4.345, 5.161], [10.201, 7.189, 14.03], [10.374, 3.679, 10.605], [14.072, 3.705, 2.069], [4.046, 10.095, 8.715], [5.216, 11.498, 1.31]], "Se": [[4.808, 2.122, 3.176], [5.473, 3.446, 9.651], [14.644, 10.7, 12.707], [6.287, 2.541, 13.551], [14.196, 1.999, 7.832], [6.157, 6.242, 7.868], [9.52, 7.397, 9.214], [11.516, 5.032, 5.455], [13.599, 1.853, 0.678], [9.215, 12.74, 5.894], [3.622, 9.074, 6.559], [4.664, 7.786, 1.068], [4.982, 13.827, 0.8], [10.488, 3.081, 2.165], [8.002, 0.375, 3.0], [8.852, 5.105, 11.846], [14.181, 11.112, 2.074], [10.726, 1.413, 5.777], [8.081, 12.487, 13.867], [10.063, 1.83, 13.806], [3.038, 10.533, 1.557], [12.085, 5.513, 14.33], [2.118, 11.379, 9.348], [6.256, 0.578, 6.607]], "Te": [[0.405, 10.265, 6.007], [9.31, 3.73, 8.161], [7.682, 4.013, 4.892], [2.719, 5.737, 3.294], [0.775, 6.807, 14.38], [1.078, 13.566, 13.823], [2.973, 0.252, 9.231], [4.774, 13.009, 4.92], [8.237, 9.019, 2.222], [3.556, 3.014, 6.221], [7.497, 8.57, 12.994], [6.668, 11.322, 3.45], [7.969, 5.082, 1.018], [6.156, 7.087, 3.984], [11.95, 8.093, 12.191], [11.996, 13.254, 13.811], [13.65, 1.38, 11.602], [11.195, 14.243, 8.966], [3.654, 0.488, 11.858], [7.745, 9.754, 6.216], [10.735, 9.601, 1.019], [11.56, 13.59, 2.696], [1.804, 4.372, 10.338], [14.55, 2.562, 4.317], [0.16, 5.78, 6.782], [0.183, 7.862, 9.758], [5.841, 11.987, 8.362], [2.76, 2.944, 14.636], [12.442, 5.209, 10.085], [7.85, 0.437, 10.3], [4.567, 5.461, 12.846], [13.139, 12.55, 4.819], [10.816, 10.459, 11.451], [4.685, 8.095, 10.265], [1.542, 14.469, 3.016], [11.624, 10.351, 7.974], [4.489, 11.602, 12.376], [7.81, 11.145, 10.057], [12.337, 8.695, 4.168]]}}, "structure_relaxed_by_dft": {"cubic_cell_side_angstrom": 14.751, "positions_angstrom": {"Ge": [[2.153, 6.662, 8.47], [8.529, 3.55, 13.648], [14.18, 3.251, 9.842], [7.312, 2.174, 8.351], [10.267, 3.327, 4.484], [10.907, 6.518, 3.44], [1.153, 1.025, 0.656], [6.343, 6.667, 14.477], [9.166, 9.602, 8.557], [8.569, 6.315, 7.301], [13.037, 12.267, 11.516], [3.281, 2.876, 8.811], [0.289, 9.137, 3.458], [6.81, 1.693, 4.531], [6.393, 10.771, 14.059], [5.774, 8.007, 6.413], [10.198, 11.424, 13.915], [11.443, 12.721, 6.895], [1.319, 9.88, 11.024], [10.818, 1.283, 11.523], [12.022, 4.984, 1.827], [9.932, 14.494, 4.397], [3.25, 7.546, 13.919], [1.404, 12.303, 1.42], [1.449, 4.834, 1.269], [3.382, 9.319, 12.203], [4.236, 14.614, 2.956], [13.278, 8.332, 6.639], [5.913, 1.734, 11.458], [8.794, 7.734, 4.577], [13.901, 14.608, 9.259], [1.574, 4.42, 5.199], [10.215, 7.097, 14.007], [10.448, 3.696, 10.655], [14.138, 3.735, 2.049], [4.061, 10.132, 8.767], [5.237, 11.508, 1.397]], "Se": [[4.879, 2.148, 3.17], [5.566, 3.499, 9.721], [14.677, 10.778, 12.694], [6.332, 2.572, 13.61], [14.228, 2.018, 7.878], [6.128, 6.242, 7.921], [9.519, 7.408, 9.319], [11.593, 5.086, 5.325], [13.703, 1.842, 0.668], [9.238, 12.834, 5.969], [3.656, 9.106, 6.596], [4.718, 7.888, 1.048], [5.005, 13.857, 0.851], [10.536, 3.046, 2.146], [8.094, 0.393, 3.046], [8.848, 5.079, 11.855], [14.211, 11.137, 2.047], [10.828, 1.448, 5.802], [8.079, 12.508, 13.966], [10.095, 1.8, 13.826], [3.042, 10.587, 1.685], [12.093, 5.376, 14.249], [2.139, 11.443, 9.386], [6.357, 0.665, 6.675]], "Te": [[0.34, 10.218, 6.025], [9.447, 3.775, 8.167], [7.765, 4.037, 4.922], [2.762, 5.781, 3.312], [0.815, 6.84, 14.446], [1.081, 13.648, 13.902], [3.13, 0.327, 9.18], [4.786, 13.112, 4.97], [8.231, 9.101, 2.211], [3.622, 3.14, 6.263], [7.532, 8.6, 13.088], [6.695, 11.408, 3.543], [8.02, 5.059, 1.027], [6.169, 7.132, 4.014], [12.093, 8.147, 12.382], [12.007, 13.262, 13.866], [13.723, 1.378, 11.617], [11.181, 14.303, 8.997], [3.616, 0.573, 11.842], [7.765, 9.76, 6.344], [10.713, 9.517, 0.954], [11.608, 13.623, 2.707], [1.817, 4.419, 10.381], [14.702, 2.609, 4.302], [0.119, 5.809, 6.812], [0.134, 7.971, 9.735], [5.87, 12.038, 8.482], [2.839, 2.932, 0.107], [12.526, 5.246, 10.167], [7.89, 0.499, 10.318], [4.565, 5.509, 12.929], [13.151, 12.5, 4.881], [10.84, 10.442, 11.53], [4.691, 8.123, 10.321], [1.568, 14.494, 3.033], [11.669, 10.338, 8.045], [4.473, 11.639, 12.528], [7.801, 11.163, 10.192], [12.329, 8.694, 4.09]]}}, "run_times": ["melt and quench on a learned NEP in LAMMPS, and an anneal on PET-MAD-S 1.6, 6 runs (100 atoms): 980 to 1,042 s each on 4 vCPUs (AMD EPYC).", "r²SCAN+rVV10 relaxation in VASP, 6 runs (100 atoms): 340 to 2,039 s each on 16 vCPUs (AMD EPYC, Intel Xeon).", "r²SCAN response to a field in VASP, 4 runs (100 atoms): 2,174 to 3,282 s each on 16 vCPUs (AMD EPYC, Intel Xeon).", "r²SCAN+rVV10 force constants in VASP, 3 runs (100 atoms): 490 to 536 s each on 16 vCPUs (AMD EPYC, Intel Xeon).", "r²SCAN+rVV10 elastic constants in VASP, 6 runs (100 atoms): 859 to 1,523 s each on 16 vCPUs (AMD EPYC, Intel Xeon).", "HSE06 levels in VASP, 4 runs (100 atoms): 156 to 259 s each on 16 vCPUs (AMD EPYC).", "r²SCAN optical spectrum in VASP, 4 runs (100 atoms): 583 to 807 s each on 16 vCPUs (AMD EPYC).", "r²SCAN+rVV10 force constants in VASP, with no result: 373 s on 16 vCPUs (AMD EPYC)."]}